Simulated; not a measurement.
{"formula": "ScSbSe3", "space_group": "P2_1/m", "property": "point defect", "of": {"defect": "Te on Sb's site"}, "method": {"name": "HSE06 supercell at one k-point, with the atoms held where r²SCAN+rVV10 left them after a search in PBEsol, and corrected for its size", "program": "VASP 6.6.1, with our DFT code for the band gap and the permittivities, and pydefect 0.10.1 for the correction", "known_error": "Twenty donors' levels were 0.13 eV from measured ones on average, but the eight deeper than 0.1 eV were 0.3 off and the worst 1.2; it binds localised holes less deeply than our study in r²SCAN, by up to 2 eV in the widest gaps."}, "notes": ["Charges from +1 to −1 were calculated, in a supercell of 50 atoms whose images lie 10.5 Å apart. There, at one mean-value k-point, away from Γ, VASP relaxed twelve defect structures with PBEsol, and then, with r²SCAN+rVV10, the best at each charge that the defect held. A relaxation stops, often at its first step in the second functional, once it is predicted to gain under 4 meV more in the first or 8 meV in the second, and that gain is counted. One that runs out of steps may have up to 50 meV left. The size correction (after Kumagai and Oba) uses a static permittivity of 8 to 26 by axis.", "Only the nearest neighbours are listed, so longer bonds may be left out.", "The remaining notes are on the crystal's structure and ground state.", "Without spin–orbit coupling, a narrow gap in r²SCAN+rVV10 of a compound of Sb, Te, Hg or Tl can be too wide as well as too narrow."], "values": {"host_band_gap_eV": 1.13, "stable_charges": [1, -1], "transition_levels": [{"charges": "+1/-1", "above_valence_band_eV": 0.34, "below_conduction_band_eV": 0.79}]}, "structure": {"cell": {"a": 7.007, "b": 3.888, "c": 9.657, "beta": 89.94}, "sites": [["Sc", "2e", 0.0688, 0.25, 0.326], ["Sb", "2e", 0.4195, 0.25, 0.7017], ["Se", "2e", 0.0876, 0.25, 0.8323], ["Se", "2e", 0.397, 0.25, 0.1587], ["Se", "2e", 0.7772, 0.25, 0.5095]], "relaxed_in": "r²SCAN+rVV10", "starting_structure": "a calculated one from the Alexandria database"}, "ground_state": {"method": "r²SCAN+rVV10", "program": "our DFT code", "energy_above_hull_meV_per_atom": 27, "magnetic_order": "none"}, "notes_on_the_results": {"notes": ["VASP then ran HSE06 on four of the defect's structures and on the perfect cell, with the atoms held. Those are the states that were stable in r²SCAN or might become so, and the hybrid hasn't tested any other charge. The valence-band top is the perfect cell's highest level, moved by r²SCAN's step from its k-point to the true top, and the gap of 1.1 eV is HSE06's by our DFT code. These values leave out spin–orbit coupling, which narrows the ground state's gap by 0.04 eV.", "As the Fermi level rises through the gap, the defect's charge goes from +1 to −1. (+1/−1) lies 0.34 eV above the valence-band top and 0.79 eV below the conduction-band bottom. It takes more than one electron at once (negative U), and there the charge 0 lies 0.13 eV higher.", "Counting from the valence-band top, the study from r²SCAN+rVV10's energies, in the same gap, has (+1/0) at 0.23 eV; (0/−1) at 0.29 eV. That study's energy at a charge of 0 isn't plain r²SCAN's, whose self-interaction tends to spread a carrier. The trapped hole's energy is taken from its orbital, as calculated in the same structure without that carrier.", "At a charge of +1, it has 6 Se at 2.58 to 3.13 Å, where Sb had 6 Se at 2.64 to 3.14 Å. At a charge of −1, it has 3 Se at 2.73 Å, where Sb had 6 Se at 2.64 to 3.14 Å (of which 3 Se are now 3.76 to 3.82 Å away), and lies 1.0 Å off the site."]}, "run_times": {"this_property": ["Our DFT code, r²SCAN single point, 2 runs (10 atoms): 7 s (36 k-points) and 13 s (144 k-points) on 4 vCPUs (AMD EPYC).", "Our DFT code, r²SCAN single point with band energies (10 atoms, 96 k-points, bands at 139 k-points): 12 s on 16 vCPUs (AMD EPYC).", "Our DFT code, r²SCAN single point with band energies, 2 runs (10 atoms): 13 s (72 k-points, bands at 4 k-points) and 18 s (96 k-points, bands at 40 k-points) on 4 vCPUs (AMD EPYC).", "Our DFT code, HSE06 single point with band energies (10 atoms, 72 k-points, bands at 2 k-points): 2.9 min on 16 vCPUs (AMD EPYC).", "Our DFT code, r²SCAN DFPT Γ-point phonons, permittivity and Born charges with their ground state (10 atoms, 96 k-points, further k-points of its own for the field's response): 82 s on 16 vCPUs (AMD EPYC).", "pydefect, finite-size charge corrections, 17 runs: 2 to 3 s each on 4 vCPUs, summing to 41 s.", "Its runs, timed or not, include those on the perfect crystal, and the semilocal search for the defect's structures."]}}